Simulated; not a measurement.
{"formula": "Nb6MoRu3", "space_group": "P2_1/m", "property": "relaxed structure and formation energy", "method": {"name": "r²SCAN", "program": "dft", "known_error": "On alloys and other crystals with few anions or none in our tests, it missed measured formation enthalpies by 0.05 eV per atom and volumes by 1.5% on average. Its competing phases and elements may have used any of our builds. Put on one zero, their energies agreed within 0.13 meV per atom in nine of ten, but about one magnetic run in fifty ended in another state."}, "notes": ["A learned potential took the relaxation's first steps, and DFT finished it. No distortion of lower symmetry was looked for, except any that an order of spins or orbitals brings, so the crystal may be unstable against one.", "The hull is built from a list of measured and predicted phases of these elements, in the same method. Most of those were relaxed by a learned potential and then loosely by DFT, which in a few left the potential's cell as it was.", "In our tests the cohesive energies of 22 transition metals missed by 0.4 eV per atom on average, and a compound carries its elements' errors in proportion.", "The states at the Fermi level are averaged over about 0.1 eV.", "A label such as Nb1 counts that element's sites, in the structure's order.", "The formation energy is relative to bcc Nb, bcc Mo and hcp Ru.", "Our list of phases has no other structure of this formula, so none was compared."], "structure": {"cell": {"a": 7.827, "b": 4.508, "c": 9.612, "beta": 105.78}, "sites": [["Nb", "2e", 0.0496, 0.25, 0.3995], ["Nb", "2e", 0.2532, 0.25, 0.0003], ["Nb", "2e", 0.3476, 0.25, 0.3039], ["Nb", "2e", 0.4489, 0.25, 0.6012], ["Nb", "2e", 0.6488, 0.25, 0.1989], ["Nb", "2e", 0.8496, 0.25, 0.8011], ["Mo", "2e", 0.5489, 0.25, 0.8985], ["Ru", "2e", 0.145, 0.25, 0.6991], ["Ru", "2e", 0.7578, 0.25, 0.4969], ["Ru", "2e", 0.9492, 0.25, 0.101]], "relaxed_in": "r²SCAN", "before_relaxation": {"source": "a calculated one from the Alexandria database", "space_group": "P2_1/m", "cell": {"a": 7.86, "b": 4.542, "c": 9.664, "beta": 105.7}, "sites": [["Nb", "2e", 0.049, 0.25, 0.3994], ["Nb", "2e", 0.2533, 0.25, 0.0005], ["Nb", "2e", 0.3475, 0.25, 0.3036], ["Nb", "2e", 0.4491, 0.25, 0.6016], ["Nb", "2e", 0.6482, 0.25, 0.1982], ["Nb", "2e", 0.85, 0.25, 0.801], ["Mo", "2e", 0.5494, 0.25, 0.8988], ["Ru", "2e", 0.1455, 0.25, 0.6994], ["Ru", "2e", 0.7565, 0.25, 0.4971], ["Ru", "2e", 0.9492, 0.25, 0.101]]}}, "values": {"formation_energy_eV_per_atom": -0.266, "energy_above_hull_meV_per_atom": 12, "cohesive_energy_eV_per_atom": 6.58, "band_gap_eV": 0.0, "states_at_fermi_level_per_eV_per_atom": 0.39, "unenhanced_sommerfeld_coefficient_mJ_per_K2_per_mol_of_atoms": 0.93, "density_g_per_cm3": 9.73, "volume_Å3_per_atom": 16.32, "magnetic_order": "none", "dimensions_of_bonding": 3, "is_polar": false, "nearest_neighbours_Å": {"Nb–Ru": 2.69, "Nb–Nb": 2.73, "Nb–Mo": 2.75}, "neighbours": {"Nb1": "7 Ru at 2.69 to 2.77 Å and 7 Nb (1 at 2.73 and 6 at 3.20 Å)", "Nb2 and Nb5": "3 Mo at 2.75 to 2.78 Å, 4 Ru at 2.76 to 2.80 Å and 7 Nb (1 at 2.81 and 6 at 3.17 to 3.22 Å)", "Nb3": "8 Nb at 2.73 to 2.81 Å, 4 Ru (1 at 3.20, 2 at 3.21 and 1 at 3.24 Å) and 2 Mo at 3.22 Å", "Nb4": "9 Nb (3 at 2.75 to 2.77 and 6 at 3.19 to 3.22 Å), 1 Mo at 2.75 Å and 4 Ru (3 at 2.79 and 1 at 2.86 Å)", "Nb6": "5 Ru at 2.75 to 2.81 Å, 1 Mo at 2.76 Å and 8 Nb (2 at 2.76 and 6 at 3.19 to 3.22 Å)", "Mo": "10 Nb (8 at 2.75 to 2.78 and 2 at 3.22 Å), 2 Ru at 3.21 and 3.22 Å and 2 Mo at 3.21 Å", "Ru1": "8 Nb at 2.74 to 2.79 Å, 5 Ru (1 at 3.12, 2 at 3.16 and 2 at 3.18 Å) and 1 Mo at 3.22 Å", "Ru2": "11 Nb (8 at 2.69 to 2.86 and 3 at 3.21 to 3.24 Å) and 3 Ru (1 at 3.12 and 2 at 3.16 Å)", "Ru3": "9 Nb (8 at 2.76 to 2.80 and 1 at 3.20 Å), 4 Ru (2 at 3.18 and 2 at 3.21 Å) and 1 Mo at 3.21 Å"}, "lowest_mixture_of_other_formulas": [{"formula": "Nb2Ru", "space_group": "P-3m1", "share_of_atoms": 0.6, "formation_energy_eV_per_atom": -0.275, "structure_is_from": "OQMD"}, {"formula": "Nb2MoRu", "space_group": "Fm-3m", "share_of_atoms": 0.4, "formation_energy_eV_per_atom": -0.284, "structure_is_from": "the Materials Project"}], "energy_above_that_mixture_meV_per_atom": 12}, "notes_on_the_results": {"notes": ["No lower state came from starting with parallel or opposed spins."]}, "run_times": {"relaxation_and_ground_state": ["The learned potential PET-MAD, first guess at the structure, which DFT may not use (20 atoms): 11 s on 4 vCPUs (Intel Xeon).", "r²SCAN single point (20 atoms, 32 k-points, spin-polarised): 44 s on 4 vCPUs (Intel Xeon).", "r²SCAN single point, 11 runs (20 atoms): from 6 s (96 k-points, light settings) to 33 s (96 k-points, spin-polarised, light settings) on 16 vCPUs, summing to 2.8 min.", "r²SCAN relaxation, 2 runs (20 atoms): 21 s (120 k-points, 6 steps) and 33 s (270 k-points, 5 steps) on 16 vCPUs (AMD EPYC).", "r²SCAN single point with band energies (20 atoms, 140 k-points, bands at 213 k-points): 24 s on 16 vCPUs (AMD EPYC).", "Together these used 69 vCPU-minutes."]}}